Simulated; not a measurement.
{"fragment": "COOH", "formula": "CHO2", "covered_by": "C6H6*, 3 in the cell, or 1.7 a nm²", "abbreviations": {"C6H6": "benzene, C6H6"}, "face": "Mo(110)", "about": "Part of a network of reactions for the thermal atomic layer deposition of Mo on itself. The slab was cut from the crystal at rev-vdW-DF2's lattice (a = 3.149 Å), and is 6.7 Å thick, with its lowest 50% of atoms held. In rev-vdW-DF2's tests of this slab with Cl, CO and an adatom, a finer k-mesh than the energies' moved an energy of adsorption by up to 0.03 eV (1.5%), a wider cell (where the site was the same) by 0.02 eV (0.8%), and more held layers by 0.02 eV (0.9%), where the percentages are of those energies' mean size. ", "method": "Plane-wave PAW DFT in our DFT code. rev-vdW-DF2 made the structures and vibrations, from starts that learned potentials proposed, and r²SCAN+rVV10, optB88-vdW and RPBE are single points on those structures. optB88-vdW is close kin to rev-vdW-DF2, so their agreement shows little. RPBE has no dispersion, so it binds large fragments too weakly, to the slab and to each other. A star marks what is adsorbed. Energies are electronic, with no zero-point energy unless they say so. PET-MAD ran with D3 dispersion. The slab is Mo100, with its lowest 50 atoms held, in a cell of 1.75 nm² by 22.5 Å, with a dipole correction. Its k-mesh is 2×2 shifted for structures and 3×3 for energies, which are extrapolated from a Gaussian smearing of 0.2 eV. Each energy had a search for lower electronic states. rev-vdW-DF2's also tested for a magnet, and the other methods have spin only where it found one. In a bond or a structure the slab's atoms are marked (s) and the layer's (l), and z is from the slab's highest atom under the layer alone. Atoms count as bonded within 1.22 times the sum of their covalent radii plus 0.1 Å, and hollows of different stacking aren't told apart. Wavenumbers are with the slab held still, so by the reduced mass the stretch of a bond to one of its atoms is too low, by up to about half where that atom is much the lighter. The layer is held still too, so the stretch of a heavy atom's bond to one of its light atoms can be several times too low. The layer's copies are spectators, and whatever the equation names is added to them. Every structure has that same count, which stay whole on the slab but are arranged anew, and its energy is taken against the layer alone, as its own search arranged it, which needn't be the lowest way. What is added can squeeze the spectators into the rest of a small cell, which can cost more than on a wide face at this coverage. Only a metal atom that is added, bare or in a complex, may bond to spectators, and not if one of its ligands is their like. Any other bond to one counts as another species, and so as another step. Whether such a layer would form, or last at a process's temperature, isn't tested here.", "the_layer_alone_in_rev-vdW-DF2": {"copies_by_their_bonds": {"C to 1 Mo (×3); C to 2 Mo (×2); C to 3 Mo": 3}}, "known_errors": ["Against 9 binding energies of H, O and small molecules on Ru, Rh and Ir, derived from measurements, the mean absolute error was 0.33 eV (29% of the mean size) in rev-vdW-DF2, 0.49 (43%) in r²SCAN+rVV10, 0.33 (29%) in optB88-vdW and 0.29 (25%) in RPBE. In rev-vdW-DF2, all of them were too strong. RPBE's error is mostly that of NH₃ and two alkanes, which it binds too weakly or not at all. In rev-vdW-DF2, 7 differences between them of over 0.2 eV (0.61 on average) were 25% off, and 100% had the right sign. So rev-vdW-DF2 missed our pass mark (0.2 eV and 25%, with differences under 50% off and 85% right in sign). Trends between faces are barely tested. No measured case had a halogen, a precursor or a large ligand, or was on Mo or a compound.", "That check is of clean faces. Among spectators only two values were checked, water's binding among O on Ru and CO's barrier to burning among O on Rh (with 0.44 of a layer, against the measured 0.5), and the mean absolute error was 0.18 eV (20% of the mean size) in rev-vdW-DF2, 0.33 (37%) in r²SCAN+rVV10, 0.18 (21%) in optB88-vdW and 0.27 (30%) in RPBE. These are too few for a pass.", "A lower arrangement may exist. A fragment that is no step's reactant has seldom had such a start.", "Of 161 random states and tops on covered faces, a search twice as long from another seed found one lower by over 0.1 eV for 29 (18%), by 1.12 eV at most, and only a higher one for 25. It found one for 1 of the 2 that had none.", "In 14 random cases with no spin in the narrower cells, VASP's r²SCAN+rVV10 gave the saddles' heights over their two ends within 0.008 eV of this program's on average (1.0% of their mean size), and 0.04 eV at worst."], "search": "The learned potential PET-MAD relaxed 73 starts, and then 32 changes to the lowest. Some were set aside, as it bonded to a spectator (4 starts); it broke up (2 starts). Another learned potential relaxed the lowest again. DFT relaxed 4 of the proposed structures.", "reaction": "2 H2O(g) + CH4(g) → COOH* + 3.5 H2(g)", "its_energy_eV": {"covered": {"rev-vdW-DF2": 0.51, "r²SCAN+rVV10": 0.61, "optB88-vdW": 0.43, "RPBE": 1.58, "range": "1.15 eV, 147% of their mean size (0.18 eV without RPBE)", "signs": "agree"}, "clean": {"rev-vdW-DF2": 0.56, "r²SCAN+rVV10": 0.6, "optB88-vdW": 0.51, "RPBE": 1.54}}, "rise_from_the_clean_face_eV": {"rev-vdW-DF2": -0.05, "r²SCAN+rVV10": 0.01, "optB88-vdW": -0.08, "RPBE": 0.04, "range": "0.12 eV, of values near zero (0.09 eV without RPBE)", "signs": "differ, but only by RPBE's"}, "in_rev-vdW-DF2": {"bonded": "O to 2 Mo; C to 2 Mo", "bonded_on_the_clean_face": "O to 3 Mo; C to 3 Mo", "bonds_to_the_slab_Å": {"O1–Mo(s)": [2.18, 2.2], "C2–Mo(s)": [2.12, 2.49]}, "own_bonds_Å": {"O1–C2": 1.35, "C2–O3": 1.37, "O3–H4": 0.98}, "bader_charge_e": -0.99, "bader_charges_e": {"O1": -1.12, "C2": 0.66, "O3": -1.08, "H4": 0.55}, "work_function_eV": {"the_layer_alone": 3.73, "with_it": 3.84}, "wavenumbers_cm-1": "64 154 224 250 319 407 526 644 979 1096 1266 3540", "to_the_nearest_spectators_Å": ["O1–H(l) 3.09", "O3–H(l) 3.33", "O1–H(l) 3.67"], "structure_Å": "O1 0.00 0.00 1.60; C2 0.25 -1.33 1.55; O3 0.75 -1.76 2.75; H4 0.84 -2.73 2.67; Mo(s) -1.40 0.25 -0.08; Mo(s) 1.34 0.17 -0.11; Mo(s) -0.54 -2.40 -0.10; H(l) -1.63 2.40 2.66; H(l) 4.01 -2.46 2.58; H(l) 1.28 3.34 2.43"}, "notes": ["Some of the clean face's values are from a cell of another width."], "run_times": ["a search for a fragment's layers with the learned potential PET-MAD (172 atoms): 2,164 s on 16 vCPUs (Intel Xeon).", "anneals by molecular dynamics, and relaxations with a learned potential, and not DFT (136 atoms): 90 s on one shared H100.", "relaxations with a learned potential, and not DFT, 2 runs (136 to 140 atoms): 2 to 3 s each on one shared H100.", "rev-vdW-DF2 relaxation of a slab in our DFT code, 8 runs (136 to 140 atoms): 226 to 900 s each on 16 vCPUs (AMD EPYC, Intel Xeon).", "rev-vdW-DF2 single point on a slab in our DFT code, with a search for lower electronic states, 5 runs (136 to 140 atoms): 117 to 1,691 s each on 16 vCPUs (AMD EPYC, Intel Xeon).", "a search for a fragment's poses with the learned potential PET-MAD (104 atoms): 553 s on 16 vCPUs (AMD EPYC).", "a search for a fragment's poses among spectators with the learned potential PET-MAD (140 atoms): 567 s on 16 vCPUs (AMD EPYC).", "r²SCAN+rVV10 single point on a slab in our DFT code, with a search for lower electronic states, 2 runs (136 to 140 atoms): 258 to 264 s each on 16 vCPUs (AMD EPYC).", "optB88-vdW single point on a slab in our DFT code, with a search for lower electronic states, 2 runs (136 to 140 atoms): 151 to 295 s each on 16 vCPUs (Intel Xeon).", "RPBE single point on a slab in our DFT code, with a search for lower electronic states, 2 runs (136 to 140 atoms): 82 to 91 s each on 16 vCPUs (AMD EPYC).", "rev-vdW-DF2 force constants of an adsorbate by finite differences in our DFT code (140 atoms): 1,189 s on 16 vCPUs (Intel Xeon)."]}